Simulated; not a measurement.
{"title": "Electromigration barriers: the Al vacancy on Al3Li(111)", "crystal": {"formula": "Al3Li", "structure": "L12", "space group": "Pm-3m (221)", "r²SCAN conventional cell's edges in Å, and its angles": [4.001, 4.001, 4.001, 90.0, 90.0, 90.0]}, "face": "A bare cut whose top atoms have shifted to the lowest form that was found within its own cell, 0.01 J/m² under the relaxed ideal cut in r²SCAN. The learned potentials PET-MAD and PET-OMat proposed such forms, and DFT relaxed their lowest few. Such a form can have a whole layer shifted, or two atoms exchanged. There was no search for a wider reconstruction or for segregation. It has Al and Li outermost. The face was chosen before that search, among relaxed ideal cuts. Of the 5 densest lattice planes that were compared, this had the lowest r²SCAN surface energy, as the mean of a cut's two sides.", "method": "Plane-wave PAW DFT, in a periodic slab of 60 atoms, 9.6 Å thick, with its lowest layers held, about 15 Å of vacuum and a dipole correction, at the perfect crystal's lattice at 0 K, with no spin–orbit coupling or zero-point energy. The learned potential PET-MAD proposed the starting structures, and gives none of the values. Structures and vibrations are r²SCAN's, without spin, with 0.25 eV of Gaussian smearing and k-points about 0.21 Å⁻¹ apart. Energies are single points on an interpolated mesh that is twice as fine, extrapolated from 0.15 eV of smearing to none, each with a search for lower electronic and magnetic states at 0.32 Å⁻¹. PBEsol and RPBE take those structures, scaled to their own volumes of the crystal. The smooth cutoff's middle is 360 eV in r²SCAN and 360 eV in the others. The vibrations of form 4, form 3, form 2, form 5 and the saddle of hop 1 were run separately, in 7 minutes on an H100, and aren't among its listed runs.", "lab_check": "This method missed its lab check. The main method differed from 11 measured barriers of a metal's own adatom, on faces of Al, Cu, Ir, Rh and W, by 22% on average (9 too high), and gave no value for 1 more. Our limit for passing is 20%. Vacancies, formation energies and compounds' faces are unchecked.", "our_tests": "In r²SCAN, on pure metals, larger slabs moved 47 defects' easiest barriers on average by 5% of their mean size (0.29 eV at most, and 8 by over 10%), their formation energies by 10% (0.22 eV, and 22), and 39 activation energies by 4% (0.28 eV, and 7). Denser k-points moved barriers and activation energies by under 1% on average, and δD's prefactor by up to twofold. Compounds' faces weren't tested so. A search can miss a lower form or route. ", "about": "As this defect travels it carries 1 Al atom the other way. A migration barrier is the highest saddle of the lowest route found on which the defect advances without end, over the lowest form that has the same atoms, which needn't lie on that route. How much it carries depends on its number too, so the activation energy adds its formation energy, with atoms taken from or given to the bulk. That is an effective energy at 300 °C, with the chemical potentials that the bulk's single defects set at the exact composition. δD is its number per area in equilibrium, with its vibrations' entropy, times its diffusion coefficient and an atom's volume, on a terrace with no steps or thermal expansion. Neither δD nor the activation energy is given where it forms for under 0.15 eV in this slab, since a face with so cheap a defect wouldn't stay in this form. Rates are from classical harmonic transition-state theory, with the forms in equilibrium with each other, and are poor for barriers under about 0.15 eV. All methods use r²SCAN's vibrations of all the free atoms, in which any mode under 0.8 THz counts as that, but for a saddle's unstable one. Diffusion is that of a walk on the listed hops. A hop with no prefactor of its own takes that of r²SCAN's limiting one, and a form with no vibrations of its own takes the entropy of r²SCAN's lowest. The walk's count of parallel paths can be threefold off. The temperatures stand for a working chip, an accelerated test and the hottest step in making its wiring, at zero pressure. The current's force isn't calculated here. Lengths are in Å, volumes in Å³, charges in e and moments in μB. Bader charges are rough, and are left out where the program found their basins unstable. In r²SCAN the Al vacancy on (111) rests at 0 K as Al vacancy, Li on Al's site and Al on Li's site, which is 0.05 eV lower, and its barrier counts from there.", "search": {"about": "The potential tried hops of near atoms of either element into an empty site, and of two in a chain where one alone fell back. The defect had to stay within about 5 Å across, with at most three further misplaced atoms or empty sites, and no deeper than 1.6 Å. That width left out its displaced neighbours. It sought no saddle over 7 eV. r²SCAN screened the likely hops by single points, and refined the lowest routes by climbing-image elastic bands.", "on the potential": {"forms": 11, "elastic bands": 30}, "in r²SCAN": {"single points": 32, "relaxations": 6, "elastic bands": 3}}, "effective formation energy of its lowest form, eV": {"RPBE": 0.3}, "supercell": [[8.4873, -4.9002, 0.0], [8.4873, 4.9002, 0.0], [0.0, 0.0, 24.0]], "top layers of the clean face, in r²SCAN": {"Li": {"mean Bader charge": 0.86}, "Al": {"mean Bader charge": -0.29}}, "forms, with energies over each method's lowest": [{"form": 1, "energy, eV": {"r²SCAN": 0.0, "PBEsol": 0.0, "RPBE": 0.0}, "in r²SCAN": {"parts": [{"part": "Al vacancy", "site's depth under the top": 0.4, "neighbours": {"Al": "1 at 2.69, 1 at 2.74, 1 at 2.76, 1 at 2.85, 1 at 2.88, 1 at 2.91, 1 at 3.03", "Li": "1 at 2.69, 1 at 2.78"}, "neighbours in the perfect cell": {"Al": "3 at 2.80, 2 at 2.82, 2 at 2.84", "Li": "2 at 2.86"}, "neighbours' mean Bader charges": {"Al": -0.31, "Li": 0.86}}, {"part": "Li on Al's site", "site's depth under the top": 0.4, "neighbours": {"Al": "1 at 2.88, 1 at 2.90, 2 at 2.92, 1 at 3.00, 1 at 3.05", "Li": "1 at 2.97, 1 at 3.00"}, "Bader charge": 0.86}, {"part": "Al on Li's site", "site's depth under the top": 0.0, "neighbours": {"Al": "1 at 2.72, 1 at 2.73, 1 at 2.75, 1 at 2.78, 2 at 2.81", "Li": "1 at 2.83, 1 at 2.90"}, "Bader charge": -0.33}], "the parts' distances from each other, from an antisite's lattice site": [2.82, 2.86, 2.86], "structure": {"elements, in order": "Li6Al18Li9Al26", "positions": [[2.8291, 1.6334, 6.5], [0.0, 0.0, 8.81], [8.4873, 1.6334, 6.5], [5.6582, 0.0, 8.81], [5.6582, -3.2668, 6.5], [11.3165, 0.0, 8.81], [7.0728, 4.0835, 6.5], [5.6582, 1.6334, 6.5], [12.731, -0.8167, 6.5], [4.2437, 2.4501, 8.81], [2.8291, 0.0, 8.81], [9.9019, -2.4501, 8.81], [4.2437, -0.8167, 6.5], [11.3165, 1.6334, 6.5], [1.4146, -0.8167, 6.5], [9.9019, 2.4501, 8.81], [8.4873, 0.0, 8.81], [7.0728, 2.4501, 8.81], [9.9019, -0.8167, 6.5], [8.4873, -3.2668, 6.5], [7.0728, -0.8167, 6.5], [7.0728, -2.4501, 8.81], [14.1456, 0.0, 8.81], [4.2437, -2.4501, 8.81], [14.126, -1.6227, 11.1054], [2.8544, 1.6365, 13.4097], [12.7271, 2.3056, 15.9714], [2.8484, -1.6555, 11.1107], [8.5203, 1.598, 13.372], [2.8894, 0.0505, 16.0595], [8.5023, -1.6233, 11.1098], [14.1282, 1.6192, 13.4074], [8.553, -0.0093, 15.9964], [9.9072, -4.0959, 11.0997], [11.3098, -1.6327, 11.1403], [4.2489, 0.8021, 11.1304], [7.094, 4.0526, 13.3625], [5.6682, 1.6605, 13.3854], [12.7435, -0.7728, 13.468], [12.8035, -2.3929, 15.6992], [9.909, -2.4767, 15.6797], [7.0757, 0.8056, 11.1084], [8.5015, 3.2736, 11.0953], [9.9216, 0.8099, 11.1278], [4.236, -0.8512, 13.4671], [11.294, 1.6115, 13.514], [9.9364, 4.0619, 13.3656], [8.6069, -4.8814, 15.6255], [9.8694, 2.5533, 15.6675], [7.1472, 2.4092, 15.6532], [12.7304, 0.8176, 11.122], [5.6576, -1.6153, 11.1282], [7.0832, -4.0789, 11.1092], [9.9203, -0.8293, 13.492], [8.5097, -3.2625, 13.38], [7.1026, -0.8339, 13.4152], [5.6985, 0.0136, 15.6579], [7.1469, -2.4813, 15.7219], [5.8618, -4.9776, 15.6588]]}}}, {"form": 2, "energy, eV": {"r²SCAN": 0.04, "PBEsol": 0.03, "RPBE": 0.03}, "in r²SCAN": {"parts": [{"part": "Al vacancy", "site's depth under the top": 0.4}, {"part": "Li on Al's site", "site's depth under the top": 0.4}, {"part": "Al on Li's site", "site's depth under the top": 0.0}], "the parts' distances from each other, from an antisite's lattice site": [2.84, 2.86, 2.84], "its vibrations' entropy over form 1's, in k": 0.5, "its share of these defects at 300 °C": 0.26}}, {"form": 3, "energy, eV": {"r²SCAN": 0.05, "PBEsol": 0.05, "RPBE": 0.06}, "in r²SCAN": {"parts": [{"part": "Al vacancy", "site's depth under the top": 0.4}, {"part": "Li on Al's site", "site's depth under the top": 0.4}, {"part": "Al on Li's site", "site's depth under the top": 0.0}], "the parts' distances from each other, from an antisite's lattice site": [2.82, 2.86, 2.86], "its vibrations' entropy over form 1's, in k": -0.1, "its share of these defects at 300 °C": 0.14}}, {"form": 4, "energy, eV": {"r²SCAN": 0.05, "PBEsol": 0.02, "RPBE": 0.02}, "in r²SCAN": {"parts": [{"part": "Al vacancy", "site's depth under the top": 0.4}], "its vibrations' entropy over form 1's, in k": 0.2, "its share of these defects at 300 °C": 0.08}}, {"form": 5, "energy, eV": {"r²SCAN": 0.08, "PBEsol": 0.08, "RPBE": 0.08}, "in r²SCAN": {"parts": [{"part": "Al vacancy", "site's depth under the top": 0.4}, {"part": "Li on Al's site", "site's depth under the top": 0.4}, {"part": "Al on Li's site", "site's depth under the top": 0.0}], "the parts' distances from each other, from an antisite's lattice site": [2.84, 2.84, 2.86], "its vibrations' entropy over form 1's, in k": 0.7, "its share of these defects at 300 °C": 0.14}}, {"form": 6, "energy, eV": {"r²SCAN": 0.15, "PBEsol": 0.12, "RPBE": 0.1}, "in r²SCAN": {"parts": [{"part": "Al vacancy", "site's depth under the top": 0.4}]}}], "hops, with energies likewise": [{"hop": 1, "from form": 6, "to form": 6, "moves": ["Al goes 3.14 Å, from Al's site to Al's site"], "saddle, eV": {"r²SCAN": 0.6, "PBEsol": 0.57, "RPBE": 0.53}, "r²SCAN Vineyard prefactor from form 1, THz": 230.0}, {"hop": 2, "from form": 6, "to form": 4, "moves": ["Al goes 2.8 Å, from Al's site to Al's site"], "saddle, eV": {"r²SCAN": 0.64, "PBEsol": 0.59, "RPBE": 0.55}, "r²SCAN Vineyard prefactor from form 1, THz": 12.0}, {"hop": 3, "from form": 4, "to form": 6, "moves": ["Al goes 2.93 Å, from Al's site to Al's site"], "saddle, eV": {"r²SCAN": 0.77, "PBEsol": 0.64, "RPBE": 0.64}, "r²SCAN Vineyard prefactor from form 1, THz": 110.0}], "directions": {"along [10-1]": {"the hops in one period of r²SCAN's route, each in some orientation and sense": [2, 2, 1], "limiting hop": {"r²SCAN": 2, "PBEsol": 2, "RPBE": 2}, "migration barrier, eV": {"r²SCAN": 0.64, "PBEsol": 0.59, "RPBE": 0.55, "spread": "0.10 eV, or 17% of their mean size"}, "form 1 isn't on this route, whose barrier from its own lowest form is, in eV": {"r²SCAN": 0.59, "PBEsol": 0.57, "RPBE": 0.53}, "activation energy, with its formation, eV": {"r²SCAN": 0.87, "PBEsol": 0.93, "RPBE": 0.85, "spread": "0.08 eV, or 10% of their mean size"}, "rates": {"r²SCAN unstable mode, i THz": 2.6, "r²SCAN Vineyard prefactor from form 1, in the fixed cell, THz": 12.0, "log10 of the passages over one such saddle each way, per second, over the number of defects in the lowest form": {"100 °C": {"r²SCAN": 4.4, "PBEsol": 5.0, "RPBE": 5.7, "spread": 1.3}, "300 °C": {"r²SCAN": 7.4, "PBEsol": 7.8, "RPBE": 8.3, "spread": 0.9}, "400 °C": {"r²SCAN": 8.2, "PBEsol": 8.6, "RPBE": 9.0, "spread": 0.8}}}, "log10 of the defect's own diffusion coefficient at 300 °C, in cm²/s": {"r²SCAN": -8.1, "PBEsol": -7.8, "RPBE": -7.3}, "log10 of δD, in cm³/s": {"100 °C": {"r²SCAN": -22.2, "PBEsol": -23.1, "RPBE": -21.9, "spread": 1.2}, "300 °C": {"r²SCAN": -18.1, "PBEsol": -18.7, "RPBE": -17.9, "spread": 0.8}, "400 °C": {"r²SCAN": -17.0, "PBEsol": -17.5, "RPBE": -16.8, "spread": 0.7}}, "limiting saddle, in r²SCAN": {"moving atoms": [{"element": "Al", "off the straight line": 0.3, "neighbours": {"Al": "1 at 2.54, 1 at 2.63, 1 at 2.92", "Li": "1 at 2.73, 1 at 2.94"}}], "structure": {"elements, in order": "Li6Al18Li9Al26", "positions": [[2.8291, 1.6334, 6.5], [0.0, 0.0, 8.81], [8.4873, 1.6334, 6.5], [5.6582, 0.0, 8.81], [5.6582, -3.2668, 6.5], [11.3165, 0.0, 8.81], [7.0728, 4.0835, 6.5], [5.6582, 1.6334, 6.5], [12.731, -0.8167, 6.5], [4.2437, 2.4501, 8.81], [2.8291, 0.0, 8.81], [9.9019, -2.4501, 8.81], [4.2437, -0.8167, 6.5], [11.3165, 1.6334, 6.5], [1.4146, -0.8167, 6.5], [9.9019, 2.4501, 8.81], [8.4873, 0.0, 8.81], [7.0728, 2.4501, 8.81], [9.9019, -0.8167, 6.5], [8.4873, -3.2668, 6.5], [7.0728, -0.8167, 6.5], [7.0728, -2.4501, 8.81], [14.1456, 0.0, 8.81], [4.2437, -2.4501, 8.81], [14.1429, -1.6373, 11.085], [2.8165, 1.6454, 13.4725], [14.1074, 0.0166, 15.9652], [2.8327, -1.6475, 11.1016], [8.5577, 1.5808, 13.4043], [2.8169, 0.1561, 16.0628], [8.5042, -1.6299, 11.1254], [14.1146, 1.6377, 13.408], [8.6017, -0.0179, 16.0307], [9.8958, -4.0839, 11.1277], [11.3072, -1.6283, 11.1275], [4.2439, 0.8289, 11.1158], [7.0542, 4.0343, 13.4172], [5.6798, 1.6569, 13.3936], [12.7746, -0.8124, 13.3594], [11.8051, -1.4343, 15.7243], [9.5504, -2.5937, 15.7997], [7.0711, 0.8183, 11.1165], [8.4919, 3.2758, 11.1265], [9.9165, 0.8035, 11.1259], [4.2316, -0.7785, 13.4015], [11.3441, 1.6044, 13.4657], [9.9284, 4.0732, 13.4069], [8.4425, -4.9795, 15.6753], [9.962, 2.5268, 15.648], [7.1786, 2.4023, 15.6859], [12.7163, 0.821, 11.1099], [5.6643, -1.6097, 11.1271], [7.0735, -4.096, 11.1113], [9.9435, -0.8635, 13.542], [8.4265, -3.2857, 13.4008], [7.1295, -0.8211, 13.4184], [5.7181, 0.0976, 15.6172], [6.9462, -2.3845, 15.6916], [4.2112, -2.2753, 15.6756]]}}}, "across [10-1]": {"the hops in one period of r²SCAN's route, each in some orientation and sense": [3, 2], "limiting hop": {"r²SCAN": 3, "PBEsol": 3, "RPBE": 3}, "migration barrier, eV": {"r²SCAN": 0.77, "PBEsol": 0.64, "RPBE": 0.64, "spread": "0.13 eV, or 19% of their mean size"}, "form 1 isn't on this route, whose barrier from its own lowest form is, in eV": {"r²SCAN": 0.71, "PBEsol": 0.62, "RPBE": 0.62}, "activation energy, with its formation, eV": {"r²SCAN": 0.99, "PBEsol": 0.98, "RPBE": 0.94, "spread": "0.05 eV, or 5% of their mean size"}, "rates": {"r²SCAN unstable mode, i THz": 2.6, "r²SCAN Vineyard prefactor from form 1, in the fixed cell, THz": 110.0, "log10 of the passages over one such saddle each way, per second, over the number of defects in the lowest form": {"100 °C": {"r²SCAN": 3.7, "PBEsol": 5.3, "RPBE": 5.4, "spread": 1.7}, "300 °C": {"r²SCAN": 7.3, "PBEsol": 8.4, "RPBE": 8.4, "spread": 1.1}, "400 °C": {"r²SCAN": 8.3, "PBEsol": 9.2, "RPBE": 9.2, "spread": 0.9}}}, "log10 of the defect's own diffusion coefficient at 300 °C, in cm²/s": {"r²SCAN": -8.0, "PBEsol": -7.4, "RPBE": -7.1}, "log10 of δD, in cm³/s": {"100 °C": {"r²SCAN": -22.5, "PBEsol": -22.8, "RPBE": -21.9, "spread": 0.9}, "300 °C": {"r²SCAN": -18.0, "PBEsol": -18.3, "RPBE": -17.7, "spread": 0.6}, "400 °C": {"r²SCAN": -16.8, "PBEsol": -17.1, "RPBE": -16.5, "spread": 0.6}}, "limiting saddle, in r²SCAN": {"moving atoms": [{"element": "Al", "off the straight line": 0.41, "neighbours": {"Al": "1 at 2.64, 1 at 2.76, 1 at 2.90", "Li": "1 at 2.66, 1 at 2.92"}}], "structure": {"elements, in order": "Li6Al18Li9Al26", "positions": [[2.8291, 1.6334, 6.5], [0.0, 0.0, 8.81], [8.4873, 1.6334, 6.5], [5.6582, 0.0, 8.81], [5.6582, -3.2668, 6.5], [11.3165, 0.0, 8.81], [7.0728, 4.0835, 6.5], [5.6582, 1.6334, 6.5], [12.731, -0.8167, 6.5], [4.2437, 2.4501, 8.81], [2.8291, 0.0, 8.81], [9.9019, -2.4501, 8.81], [4.2437, -0.8167, 6.5], [11.3165, 1.6334, 6.5], [1.4146, -0.8167, 6.5], [9.9019, 2.4501, 8.81], [8.4873, 0.0, 8.81], [7.0728, 2.4501, 8.81], [9.9019, -0.8167, 6.5], [8.4873, -3.2668, 6.5], [7.0728, -0.8167, 6.5], [7.0728, -2.4501, 8.81], [14.1456, 0.0, 8.81], [4.2437, -2.4501, 8.81], [14.1385, -1.6335, 11.1189], [2.8115, 1.6434, 13.4159], [14.1264, -0.0635, 16.0284], [2.8164, -1.6246, 11.0814], [8.5166, 1.6093, 13.4552], [2.749, -0.0377, 16.0183], [8.4883, -1.6219, 11.1115], [14.1594, 1.5788, 13.3707], [8.1821, -0.1519, 16.6352], [9.8995, -4.084, 11.1399], [11.3163, -1.6124, 11.1406], [4.2473, 0.816, 11.1161], [7.0541, 4.0336, 13.4228], [5.6553, 1.6197, 13.4172], [12.734, -0.8285, 13.5052], [12.7338, -2.5035, 15.6931], [9.8806, -2.3113, 15.7082], [7.061, 0.8087, 11.1322], [8.4946, 3.2739, 11.1386], [9.9013, 0.8123, 11.0887], [4.1979, -0.8402, 13.3997], [11.3616, 1.6505, 13.3027], [9.9097, 4.0614, 13.467], [8.4456, -4.9018, 15.6322], [10.3475, 1.0465, 15.6638], [7.068, 2.3836, 15.7367], [12.726, 0.7931, 11.0917], [5.6515, -1.6209, 11.1219], [7.079, -4.096, 11.1182], [9.9009, -0.7678, 13.4483], [8.495, -3.2176, 13.4098], [7.067, -0.8415, 13.4344], [5.5711, -0.0332, 15.6677], [7.0429, -2.5002, 15.6741], [4.2583, -2.4975, 15.5947]]}}}}, "for reference, copper's vacancy on (111), calculated alike": {"migration barrier, eV": {"r²SCAN": 0.74, "PBEsol": 0.75, "RPBE": 0.63}, "activation energy, with its formation, eV": {"r²SCAN": 1.61, "PBEsol": 1.68, "RPBE": 1.35}}, "doubts": ["Some of these results are doubtful; see the notes after them."], "notes_on_the_results": {"doubts": ["On the potential it also had a lower form that was too wide, deep or tangled to be followed.", "In r²SCAN the Li adatom on (111) forms for under 0.15 eV, so in equilibrium this face wouldn't stay in this form."]}, "run_times": ["r²SCAN relaxation of the crystal, and its stresses in each functional, in the DFT code (4 atoms): 23 s on 16 vCPUs (AMD EPYC).", "r²SCAN relaxation of the clean face in the DFT code (20 atoms): 5 s on 16 vCPUs (AMD EPYC).", "r²SCAN relaxation, 7 runs (59 to 60 atoms): 20 to 44 s each on 16 vCPUs (AMD EPYC, Intel Xeon).", "r²SCAN single point, with a search for lower electronic states, in the DFT code, 10 runs (59 to 60 atoms): 43 to 123 s each on 16 vCPUs (AMD EPYC, Intel Xeon).", "PBEsol single point, with a search for lower electronic states, in the DFT code, 10 runs (59 to 60 atoms): 22 to 65 s each on 16 vCPUs (AMD EPYC, Intel Xeon).", "RPBE single point, with a search for lower electronic states, in the DFT code, 10 runs (59 to 60 atoms): 24 to 114 s each on 16 vCPUs (AMD EPYC, Intel Xeon).", "r²SCAN vibrations in the DFT code (60 atoms): 519 s on 16 vCPUs (Intel Xeon).", "search for forms and paths on a learned potential (59 atoms): 196 s on 16 vCPUs (Intel Xeon).", "r²SCAN single points on proposed structures in the DFT code, 6 runs (59 atoms): 24 to 138 s each on 16 vCPUs (AMD EPYC, Intel Xeon).", "r²SCAN climbing-image elastic band in the DFT code, 3 runs (59 atoms): 157 to 260 s each on 16 vCPUs (Intel Xeon).", "r²SCAN vibrations, for some of the atoms, in the DFT code, 9 runs (59 atoms): 439 to 1,433 s each on 16 vCPUs (AMD EPYC, Intel Xeon)."]}